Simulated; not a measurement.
{"film": "amorphous In–W oxide (In:W = 5:1)", "defect": "one H in an oxygen vacancy", "series": "Single H atoms in oxygen vacancies in amorphous In–W oxide (In:W = 5:1), from site to site", "method": "Plane-wave PAW DFT in our DFT code, at the one k-point (¼, ¼, ¼) and at the film's own fixed lattice. r²SCAN found the structures, with the middle of a smooth cutoff at 330 eV in the searches and then at 540 eV. HSE06, DD-PBE0 and HISS are single points at those structures, at 510 eV. DD-PBE0 has 1/ε∞ = 0.258 of exact exchange, by the film's calculated ε∞, and HISS is a double range-separated hybrid. An even number of electrons was relaxed without spin, and then tested for a lower magnetic state in r²SCAN, but in the hybrids' single points only at saddles with a narrow gap, and where W has about a fifth or more of r²SCAN's highest filled level. \"HSE06, relaxed\" is no single point, but has each structure converged again in HSE06. At each charge DFT relaxed starting structures about the site, and for a full shell that stayed there a learned potential proposed more. The lowest form at the site was taken, which needn't be the lowest in the cell. Where hops were searched, it then settled, step by step, into any lower minimum that it reaches with its electrons kept, either over less than 0.2 eV or, if that minimum is no hop away, by a way no higher than its lowest hop. Values are for the settled form unless they say otherwise. No search was made for single electrons on one or two W ions, which r²SCAN may not hold. Only forms with the H on metal were searched, and a hydroxyl beside trapped electrons may lie lower, as one did by 1.1 eV in r²SCAN in a cell of amorphous SnO₂. Further electrons count as the defect's if a metal within 4.2 Å of the H has a good share of them, so their trap may be a new bond beside it. Some starts at −1 moved metals, an O or the H by 1 to 3 Å to make room for one, and how fast such a form arises is unknown. The learned potential followed up only the first round of those starts, and only where that gave a new or lower form. A formation energy has the Fermi level at the conduction edge, counts O from ½O₂ and H from ½H₂ at rest, and has Kumagai and Oba's correction for a charge's images. A level (q/q′) is the Fermi level at which those charges tie. Levels are counted from the same method's conduction edge in the perfect cell, with its atoms at rest, so a negative one is in the gap and a positive one in the band. That edge is at Γ, from a 2×2×2 mesh. Electrons that spread over more than a quarter of the atoms are the band's, and give no value. Atoms' shares and charges, lengths and harmonic wavenumbers are r²SCAN's. A free energy adds the ideal gas and three modes for each atom that comes or goes, and no other change in the film's vibrations or edges. To see whether the glass itself had relaxed, each full shell's form was undone, with any missing O put back in the best of up to 25 holes. A form one hop away wasn't, and may include such a gain. It's the end of one of the lowest few hops, and others may end lower. A metal counts as bonded to O and to H within 2.65 and 2.45 Å for In and 2.55 and 2.25 Å for W. A bond to O is broken or made if it passes that by 0.15 Å on both sides. Coordinates are in Å from the O, the vacant site, the H or the middle of two H.", "film's_making": "The film is modelled by 6 cubic and periodic cells of 165 atoms, with no surface and no hydrogen of their own. They're fully oxidised (In at +3, W at +6), so no cation dopes them, and they have no carriers. A learned potential cooled each from a melt, at 30 K/ps from 1,900 to 700 K, at no pressure. Its cations began mixed at random, and cells so small can't show whether they would separate. r²SCAN relaxed the cells to zero pressure, though a cube keeps a shear stress, mostly of 1 to 2 GPa, and aged them: it put a vacancy (neutral, and +2) or a proton at each O, or a hydride beside each metal atom, relaxed, undid that and relaxed again, and kept forms that were over 0.04 eV lower with no O–O or metal–metal bond. A wider search can still find lower ones. A sputtered or ALD film isn't made so, and its structure may differ.", "known_errors": "A random sample of defects was repeated, across some tens of amorphous oxides of In or Sn with various other cations. At the same structures, 34 r²SCAN levels differed in VASP by 0.03 eV, and 70 formation energies by 0.05 (root mean squares; 2 and 4% of the gap). From each method's conduction edge, 136 levels lay on average 0.53 eV higher in r²SCAN than in the RPA with G₀W₀'s edge, and 0.38 higher in HSE06 (20 and 14% of G₀W₀'s gap). DD-PBE0's and HISS's differed from the RPA's by 2 and 4% of it (root mean squares), though their gaps are 19 and 23% wider. None of those was a one-electron level, or that of a hydroxyl's own search. The following tests are of the same methods in amorphous In–Ga–Zn oxides, and not in this film. At 34 sites r²SCAN's search was repeated with twice the effort and another seed. Of their 60 forms, 49 kept their energy within 0.05 eV. Seven came out lower, by up to 0.4 eV (about 30% of r²SCAN's gap), and four higher, by up to 0.75. Forms in five compositions were relaxed again in cells eight times as large, in r²SCAN at the lower cutoff and with no new search. Some bare vacancies then gave their electrons to the band, and fell by 0.4 to 1.5 eV (30% of r²SCAN's gap or more), so the small cell can hold forms that a film wouldn't. They were all three neutral ones whose filled level lay within 0.3 eV of the conduction edge, three of 13 from there to 0.7, and seven of nine at +1 within 0.6, but none of 13 deeper forms. With electrons kept at the defect, 39 levels moved by 0.05 eV (root mean square; 4% of that gap), and 81 formation energies by 0.06, but 20 others, in which more than five atoms move over 0.5 Å, by 0.18 (15%). Those tests were made before starts that rearrange the film were added at −1. With about twice the starts, that form's energy then stayed within 0.05 eV at 11 of 16 sites, fell at two, by up to 0.7 eV (about half of r²SCAN's gap), and rose at three, by up to 0.5. In cells eight times as large, 20 forms with two electrons trapped beside one H were relaxed again too. Five of the nine whose filled level lay over r²SCAN's conduction edge or within 0.3 eV of it gave them to the band, but none of 11 deeper ones. With their electrons kept, their levels moved by 0.05 eV (root mean square; 3% of r²SCAN's gap).", "lab_check": "Nothing that this method gives for defects in this film has been checked against measurements. Against six measured amorphous oxides with Sn or Mg, HSE06's gaps were on average 31% too narrow, and HISS's and DD-PBE0's 12 and 15% off (root mean squares). What follows is of the same method in oxides of In, Ga and Zn alone. We found no measured thermodynamic level or formation energy of this defect in an amorphous film, so those and their trends with composition are unchecked. In crystalline ZnO, r²SCAN makes H on an O site a shallow donor, as is observed. Five of hydrogen's harmonic wavenumbers in crystalline ZnO and In₂O₃ were 5.3% from measured ones in r²SCAN (root mean square, with the stretches' anharmonicity taken out), which just misses our bar of 5%. This defect's two were 8% low and 5% high. HSE06's gap of amorphous InGaZnO₄ is 21% under measured ones, and DD-PBE0's and HISS's are 8 to 9% over.", "cell": {"atoms": "In50 W10 O105", "side_Å": 13.17, "film's_density_g/cm³": 6.73}, "site": "cell 5, site 138 (In2W2), an O that was chosen at random, apart from its cell's others", "that_O_in_the_perfect_film": {"its_metals_(and_how_many_O_each_has)": "W at 1.97 Å (5 O), In at 2.20 Å (6 O), W at 2.35 Å (6 O), In at 2.52 Å (6 O)", "Bader_charge_e": -1.25, "electron's_potential_energy_over_the_mean_at_O_eV": -0.01, "atoms_within_3.5_Å_xyz": "O 0.00 0.00 0.00; W -1.56 -1.07 0.56; In 0.51 -0.44 -2.09; W 0.45 2.26 -0.46; O -0.39 -2.43 -0.34; In 1.51 -1.92 0.61; O -0.46 1.64 -2.00; O -1.98 0.23 1.75; O 2.01 1.32 -1.36; O -1.01 2.63 0.55; O -2.73 -0.79 -0.70; O 0.44 -1.69 2.36; O 1.71 2.21 0.99; O 2.37 -1.38 -1.32; O 2.95 -0.59 1.45"}, "cell's_gap_eV": {"r²SCAN": 1.72, "HSE06": 2.72, "DD-PBE0": 3.5, "HISS": 3.62, "HSE06, relaxed": 2.77}, "calculated_static_permittivity_in_the_correction": 15.1, "charges": [{"charge": "+1", "starting_structures": "28", "hydrogen_is": "H on metal", "hydrogen": [{"nearest_O_Å": 2.303, "its_metals": "W at 1.82 Å (4 O)", "Bader_charge_e": -0.47}], "from_the_chosen_site_Å": 0.36, "film's_change": {"furthest_move": "O by 0.26 Å"}, "atoms_within_3.5_Å_xyz": "H 0.00 0.00 0.00; W -1.43 -1.09 0.33; O -0.13 -2.18 -0.74; O -1.84 0.25 1.46; In 0.71 -0.47 -2.40; W 0.64 2.40 -0.79; O 0.57 -1.67 2.02; O -0.31 1.53 -2.18; In 1.76 -2.01 0.38; O -2.51 -0.75 -0.99; O -0.83 2.74 0.19; O 1.79 2.24 0.68; O 2.11 1.29 -1.61; O 2.52 -1.35 -1.54; O 3.12 -0.58 1.18; O -1.97 -2.60 1.27", "H's_wavenumbers_cm⁻¹": [1497, 1011, 729], "formation_energy_eV": {"r²SCAN": 3.65, "HSE06": 3.62, "DD-PBE0": 3.98, "HISS": 4.25, "HSE06, relaxed": 3.63}, "of_which_the_images'_correction_in_r²SCAN_eV": 0.1, "to_add_for_a_free_energy_eV": {"for its H, against 0.05 bar of H₂": {"100 °C": 0.32, "250 °C": 0.44}, "note": "Those two gases can't be in equilibrium together. In H₂, water sets a far lower potential for O, which wasn't calculated."}}, {"charge": "0", "starting_structures": "4, of which 3 gave electrons to the conduction band", "hydrogen_is": "H on metal", "hydrogen": [{"nearest_O_Å": 2.344, "its_metals": "W at 1.72 Å (4 O)", "Bader_charge_e": -0.35}], "trapped_electrons": {"of_the_highest_filled_level": "W with 4 O has 16% (and gains 0.54 e), In with 4 O has 14% (and gains 0.38 e)", "closest_of_those_metals": "W–In at 2.96 Å, against 4.29 in the perfect film"}, "from_the_chosen_site_Å": 0.31, "film's_change": {"furthest_move": "W by 1.79 Å", "move_over_0.5_Å": "1 W, 11 O and 2 In", "bonds_broken": "5 In–O and 2 W–O", "bonds_made": "4 In–O and 2 W–O"}, "trapped_electrons'_Kohn–Sham_level_eV": {"r²SCAN": -1.18, "HSE06": -1.89, "DD-PBE0": -2.66, "HISS": -2.64, "HSE06, relaxed": -1.79}, "formation_energy_eV": {"r²SCAN": 8.12, "HSE06": 7.8, "DD-PBE0": 7.81, "HISS": 8.06, "HSE06, relaxed": 7.76}}, {"charge": "−1", "starting_structures": "68, of which 46 gave electrons to the conduction band, 3 went to another place or bonding, 1 trapped their charge elsewhere in the film and 12 were passed over, as undoing such a form left the glass itself lower", "hydrogen_is": "H on metal", "hydrogen": [{"nearest_O_Å": 2.327, "its_metals": "W at 1.83 Å (5 O)", "Bader_charge_e": -0.49}], "trapped_electrons": {"of_the_highest_filled_level": "In with 3 O has 34% (and gains 0.90 e), In with 4 O has 8% (and gains 0.25 e)", "closest_of_those_metals": "In–In at 3.11 Å, against 3.73 in the perfect film"}, "from_the_chosen_site_Å": 0.27, "film's_change": {"furthest_move": "O by 1.56 Å", "move_over_0.5_Å": "5 O and 1 In", "bonds_broken": "6 In–O", "bonds_made": "5 In–O"}, "atoms_within_3.5_Å_xyz": "H 0.00 0.00 0.00; W -1.30 -1.17 0.53; O 0.02 -2.26 -0.55; O -1.73 0.18 1.64; In 0.89 -0.76 -2.20; W 0.68 2.43 -0.73; O 1.72 1.17 -1.66; O -2.43 -0.95 -0.75; O -0.05 2.56 0.92; O 0.59 -1.65 2.16; In 1.89 -2.22 0.67; O -0.78 2.32 -1.73; O 2.65 -1.31 -1.21; O 2.46 2.01 0.59", "H's_wavenumbers_cm⁻¹": [1550, 1009, 610], "trapped_electrons'_Kohn–Sham_level_eV": {"r²SCAN": -0.81, "HSE06": -1.34, "DD-PBE0": -2.07, "HISS": -1.79}, "formation_energy_eV": {"r²SCAN": 4.76, "HSE06": 4.33, "DD-PBE0": 4.0, "HISS": 4.41}, "of_which_the_images'_correction_in_r²SCAN_eV": 0.02, "to_add_for_a_free_energy_eV": {"note": "Those two gases can't be in equilibrium together. In H₂, water sets a far lower potential for O, which wasn't calculated."}}], "level_(+1/−1)_from_the_conduction_edge_eV": {"r²SCAN": 0.56, "HSE06": 0.36, "DD-PBE0": 0.01, "HISS": 0.08}, "stable_charge_at_the_conduction_edge,_before_any_hop": {"r²SCAN": "+1", "HSE06": "+1", "DD-PBE0": "+1", "HISS": "+1"}, "those_methods_agree_on_it": true, "formation_energy_of_this_site's_vacancy_with_no_H,_before_any_settling_elsewhere,_by_charge_eV": {"0": {"r²SCAN": 6.68, "HSE06": 6.24, "DD-PBE0": 6.28, "HISS": 6.68, "HSE06, relaxed": 6.2}}, "energy_of_filling_it_from_H₂,_for_each_H,_with_electrons_at_the_conduction_edge_eV": {"from charge 0 to +1": {"r²SCAN": -3.03, "HSE06": -2.62, "DD-PBE0": -2.29, "HISS": -2.43, "HSE06, relaxed": -2.57}}, "notes": ["At charge 0, the form given is a separate and much higher structure, and not the lowest charge's form with one electron fewer, so no level is taken from it.", "At charge −1, relaxing in HSE06 led to another structure, with a move of 0.7 Å, so that has no value.", "At charge −1, a start whose charge was trapped further off, and so doesn't count as this defect's, lay 0.1 eV lower in the search."], "note_on_the_runs": "A run of rough relaxations has up to four, with the time of all and the steps of the longest.", "run_times": ["rough r²SCAN relaxations of a search, in our DFT code, 46 runs (165 atoms): 105 to 4,438 s each on 4 vCPUs (AMD EPYC, AMD EPYC 9755, Intel Xeon).", "relaxations with a learned potential, and not DFT, 2 runs (165 atoms): 7 s each on one shared H100.", "r²SCAN relaxation and single point, in our DFT code, 4 runs (165 atoms): 231 to 1,100 s each on 8 vCPUs (AMD EPYC, Intel Xeon).", "single points in HSE06, DD-PBE0, HISS, with the search for lower states, in our DFT code, 4 runs (165 atoms): 43 to 197 s each on one H100.", "HSE06 relaxation and single point, in our DFT code, 4 runs (165 atoms): 26 to 99 s each on one H100.", "r²SCAN force constants by finite differences, in our DFT code, 3 runs (165 atoms): 275 to 339 s each on 8 vCPUs (AMD EPYC, AMD EPYC 9755).", "the molecule O₂ in each method, in our DFT code (2 atoms): 322 s on 8 vCPUs (Intel Xeon).", "the molecule H₂ in each method, in our DFT code (2 atoms): 44 s on one H200.", "single points in r²SCAN, HSE06, DD-PBE0, HISS, with the search for lower states, in our DFT code (165 atoms): 135 s on one H100.", "single points in HSE06, with the search for lower states, in our DFT code (165 atoms): 40 s on one H100."]}